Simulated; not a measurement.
{"formula": "Fe3NiP8", "space_group": "P2/m", "property": "orbital make-up of the electronic states", "method": {"name": "r²SCAN, with Löwdin's projections of the states", "program": "our DFT code", "known_error": "In our tests on 61 crystals, our DFT code and VASP agreed within 0.05 eV on a centre and 1 point on a share nine times in ten, but another choice of orbitals often changes a share by 10 to 60% of itself, and typically moves a centre by 0.1 eV, or by 0.3 for an early metal's d and 0.7 for a metal's p."}, "notes": ["Our DFT code projects the states on free atoms' orbitals, made orthogonal by Löwdin's method, and our own script averages over energy, so counts and shares are approximate.", "A shell's centre is the mean energy of the middle 80% of its filled states, over all its element's atoms, and its marks are the means around their 10% and 90% points. Its count includes its share of the bonds, so a formally empty shell has one too.", "Energies are from the Fermi level, and states are counted down to −12 eV, or −17 for P 3p. A shell may have gaps between its marks, so its centre is a mean and needn't be a level. Weight in a distant band can pull a mark far out, and the centre too.", "Densities of states are of both spins, and are converged to about 5%, except beside narrow peaks and in dips. Those at the Fermi level are averaged over about 0.1 eV, so beside a steep edge they take in its tail.", "The rest of the states lies in shells that aren't named, such as most elements' outer s, or in no orbital, as between the atoms. Most metals' empty p shells aren't projected on, so their neighbours' counts and shares take in part of that weight.", "The remaining notes are on the crystal's structure and ground state.", "r²SCAN puts the magnetic metals Cr, Fe and Co too low in energy beside many of their compounds, so one that has been made can seem unstable, most of all where that element is among its competing phases.", "r²SCAN can give a metal moments that are too large, or that the real one lacks, and can choose the wrong order."], "caution": "The crystal's structure or ground state is in some doubt; see the notes after the results.", "structure": {"cell": {"a": 4.892, "b": 2.81, "c": 11.228, "beta": 89.96}, "sites": [["Fe", "1a", 0, 0, 0], ["Fe", "2n", 0.5, 0.5, 0.7488], ["Ni", "1c", 0, 0, 0.5], ["P", "2m", 0.1743, 0, 0.6894], ["P", "2m", 0.1767, 0, 0.1842], ["P", "2n", 0.327, 0.5, 0.9346], ["P", "2n", 0.3322, 0.5, 0.4331]], "relaxed_in": "r²SCAN", "starting_structure": "a guess, made by putting other elements into another crystal's structure, and relaxing or resizing it with learned potentials"}, "values": {"filled_shells": {"Fe 3d": {"electrons_per_atom": 7.0, "centre_eV": -2.25, "lower_mark_eV": -4.9, "upper_mark_eV": -0.9}, "Ni 3d": {"electrons_per_atom": 8.7, "centre_eV": -3.39, "lower_mark_eV": -5.3, "upper_mark_eV": -1.9}, "P 3p": {"electrons_per_atom": 3.4, "centre_eV": -4.49, "lower_mark_eV": -9.4, "upper_mark_eV": -1.6}}, "states_at_the_fermi_level_per_eV_per_atom": 0.13, "mean_states_per_eV_per_atom_in_ranges_from_the_fermi_level": {"−1.5 to 0 eV": 0.55, "−0.3 to 0 eV": 0.19, "0 to 0.3 eV": 0.13, "0 to 1.5 eV": 0.34}, "shares_at_the_fermi_level_percent": {"Fe 3d": 50, "P 3p": 37, "Ni 3d": 6, "the rest": 7}, "states_at_the_fermi_level_per_eV_per_atom_of_its_element": {"Fe 3d": 0.26, "Ni 3d": 0.099, "P 3p": 0.071}}, "ground_state": {"method": "r²SCAN", "program": "our DFT code", "energy_above_hull_meV_per_atom": 16, "magnetic_order": "antiferromagnetic", "kind_of_order_is_decided_in_this_method": false}, "notes_on_the_results": {"notes": ["Within 1.5 eV of the Fermi level the density of states, per eV and atom and averaged over about 0.1 eV, is highest (1.16) at −1.25 eV. Within 1.5 eV of the Fermi level it is lowest (0.10) at −0.55 eV.", "The remaining notes are on the crystal's structure and ground state.", "The magnetic order is undecided, since the lowest states are too close to rank with confidence."]}, "run_times": {"this_property": ["Our DFT code, r²SCAN single point with density of states (12 atoms, 364 k-points, 1,932-point k-mesh for the density of states, spin-polarised): 2.3 min on 16 vCPUs (AMD EPYC)."]}}